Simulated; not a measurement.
{"formula": "K2CoSi3O8", "space_group": "P1", "property": "Bader charges", "method": {"name": "r²SCAN+U (U = 2.3 eV on Co), with Bader's analysis of the density", "program": "our DFT code", "known_error": "In our tests on over 100 crystals, our DFT code's and VASP's mean charges of an element differed by 0.01 e in the median, and by about 0.3 e at most, in perchlorates, where our DFT code's match a calculation with all the electrons."}, "notes": ["Sites are numbered by element in the order of the structure's list, and are given only where an element's atoms differ by 0.05 e or more.", "A Bader charge is not an oxidation state: in a salt it's usually smaller, and in an alloy it also counts how the atoms share the space.", "Our own script averages the atoms' charges, and gives any maximum of the density on a bond between two like atoms of a non-metal or metalloid to those atoms.", "The remaining notes are on the crystal's structure and ground state.", "In our tests on oxides, the gap in r²SCAN with a U missed measured ones by 0.5 eV on average, and was about as often too wide as too narrow.", "r²SCAN+U can choose the wrong magnetic order, or give one to a crystal that really has none."], "caution": "The crystal's structure or ground state is in some doubt; see the notes after the results.", "structure": {"cell": {"a": 5.155, "b": 6.748, "c": 6.775, "alpha": 85.47, "beta": 68.78, "gamma": 67.56}, "sites": [["K", "1a", 0, 0, 0], ["K", "1a", 0.4545, 0.5968, 0.3903], ["Co", "1a", 0.1616, 0.1803, 0.4252], ["Si", "1a", 0.3355, 0.3929, 0.9527], ["Si", "1a", 0.6629, 0.0104, 0.6046], ["Si", "1a", 0.8017, 0.5908, 0.8022], ["O", "1a", 0.3784, 0.2592, 0.1483], ["O", "1a", 0.404, 0.964, 0.5645], ["O", "1a", 0.4626, 0.5879, 0.9301], ["O", "1a", 0.5246, 0.2495, 0.7292], ["O", "1a", 0.7638, 0.8422, 0.7814], ["O", "1a", 0.9437, 0.005, 0.3981], ["O", "1a", 0.967, 0.4646, 0.5771], ["O", "1a", 0.9807, 0.5035, 0.9713]], "relaxed_in": "r²SCAN+U (U = 2.3 eV on Co)", "starting_structure": "a guess, made by putting other elements into another crystal's structure, and relaxing or resizing it with learned potentials"}, "values": {"mean_charges_e": {"K": 0.88, "Co": 1.39, "Si": 3.32, "O": -1.64}, "charges_of_unlike_sites_e": {"O1": -1.59, "O2": -1.58, "O3": -1.7, "O4": -1.71, "O5": -1.7, "O6": -1.58, "O7": -1.58, "O8": -1.7}, "mean_basin_volumes_Å3": {"K": 20.6, "Co": 11.8, "Si": 2.8, "O": 17.4}}, "ground_state": {"method": "r²SCAN+U", "program": "our DFT code", "energy_above_hull_meV_per_atom": 0, "magnetic_order": "ferromagnetic", "kind_of_order_is_decided_in_this_method": false}, "notes_on_the_results": {"notes": ["The remaining notes are on the crystal's structure and ground state.", "The magnetic order is undecided, since the lowest states are too close to rank with confidence.", "The gap depends on the order: in r²SCAN+U and on the same k-points, another state, with opposed spins and no net moment, has a gap that is 0.08 eV wider."]}, "run_times": {"this_property": ["Our DFT code, r²SCAN+U single point with Bader charges (14 atoms, 240 k-points, spin-polarised): 1.8 min on 16 vCPUs (Intel Xeon)."]}}